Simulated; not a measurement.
{"formula": "Ca3MoN3", "space_group": "Cmcm", "property": "electronic permittivity and Born charges", "method": {"name": "HSE06 perturbation theory, with the ions held, on the structure from r²SCAN, in its magnetic order", "program": "dft", "known_error": "In our tests of HSE06 on 15 magnetic insulators, beside four in which it gave no value or didn't finish, the electronic permittivity was typically 6% from the measured one, and no crystal's mean error was much over 10%, except in two compounds of Eu, whose values were 20 and 51% too high, but no tested crystal had a moment on a 4d or 5d metal."}, "notes": ["HSE06, or a U, can also open a gap in a crystal that is really a metal, and an insulator's response then doesn't apply to it.", "The indices and the reflectance, at normal incidence, hold well below the gap and above the vibrations, and the polarisability is by Clausius and Mossotti's relation. A single permittivity is a mean over directions, and the single index and the reflectance follow from the mean electronic permittivity. The principal indices are listed lowest first, and the birefringence is their spread.", "Tensors have x along a and y in the plane of a and b, and a Born tensor is that of the atom at its site's listed position, with a row for each direction of the field. An element's sites are numbered in the structure's order.", "The structure's stability wasn't tested in HSE06.", "The remaining notes are on the crystal's structure and ground state.", "r²SCAN can give a metal moments that are too large, or that the real one lacks, and can choose the wrong order."], "caution": "Some of these results are doubtful; see the notes after them.", "values": {"electronic_permittivity": 9.82, "refractive_index": 3.13, "principal_refractive_indices": [3.029, 3.118, 3.252], "birefringence": 0.223, "reflectance_below_the_gap": 0.266, "electronic_polarisability_Å3_per_formula_unit": 20.3, "electronic_permittivity_tensor": [[9.17, 0, 0], [0, 9.72, 0], [0, 0, 10.6]], "born_charges_e": [{"site": "Ca1", "mean": 2.92, "tensor": [[3.31, 0, 0], [0, 2.69, 0], [0, 0, 2.77]]}, {"site": "Ca2", "mean": 2.35, "tensor": [[2.14, -0.78, 0], [-0.1, 2.23, 0], [0, 0, 2.69]]}, {"site": "Mo", "mean": 1.01, "tensor": [[6.2, 0, 0], [0, 1.65, 0], [0, 0, -4.82]]}, {"site": "N1", "mean": -3.14, "tensor": [[-3.84, 0, 0], [0, -4.41, 0], [0, 0, -1.18]]}, {"site": "N2", "mean": -2.75, "tensor": [[-4.97, 0.67, 0], [1.24, -2.2, 0], [0, 0, -1.08]]}]}, "structure": {"cell": {"a": 8.665, "b": 10.364, "c": 5.085}, "sites": [["Ca", "4c", 0, 0.1077, 0.25], ["Ca", "8g", 0.2182, 0.3852, 0.25], ["Mo", "4c", 0, 0.6893, 0.25], ["N", "4c", 0, 0.8749, 0.25], ["N", "8g", 0.2034, 0.6238, 0.25]], "relaxed_in": "r²SCAN", "starting_structure": "a calculated one from the Open Quantum Materials Database"}, "ground_state": {"method": "r²SCAN", "program": "dft", "energy_above_hull_meV_per_atom": 0, "magnetic_order": "antiferromagnetic"}, "notes_on_the_results": {"notes": ["Those differ slightly, which adds to the error of any difference between the runs, and can by itself fail a check.", "The field's first k-mesh was too coarse, so HSE06's response is from a finer one.", "The crystal has no gap in r²SCAN, and a separate run found one of 0.58 eV in HSE06.", "Where the gap without exact exchange is narrow or closed, as it is here, HSE06's electronic permittivity can be far off.", "The remaining notes are on the crystal's structure and ground state.", "Learned potentials relaxed some other structures of this formula and put them higher, and DFT didn't calculate them, so one may still be lower.", "The ground state's bands, in r²SCAN, touch or overlap only slightly, and that functional can close a real gap."]}, "run_times": {"this_property": ["HSE06 single point (28 atoms, 24 k-points, spin-polarised): 2.4 min on 16 vCPUs (Intel Xeon).", "HSE06 DFPT permittivity and Born charges with their ground state (28 atoms, 24 k-points, spin-polarised): 89 min on 32 vCPUs (Intel Xeon).", "PBEsol+U single point, 4 runs (28 atoms, 24 k-points, spin-polarised): 21 to 35 s each on 4 vCPUs (Intel Xeon), summing to 1.8 min.", "PBEsol+U single point (28 atoms, 90 k-points, spin-polarised): 42 s on 16 vCPUs (Intel Xeon).", "PBEsol+U search for the lowest filling of the orbitals (28 atoms, 8 k-points, spin-polarised, light settings): 50 s on 4 vCPUs (Intel Xeon).", "PBEsol+U single point with band energies, 3 runs (28 atoms, 90 k-points, spin-polarised): from 21 s (bands at 12 k-points) to 60 s (bands at 91 k-points) on 16 vCPUs (Intel Xeon), summing to 1.8 min.", "HSE06 DFPT permittivity and Born charges with their ground state (28 atoms, 72 k-points, further k-points of its own for the field's response, spin-polarised): 2.8 h on 32 vCPUs (Intel Xeon).", "Together these used 140 vCPU-hours."]}}